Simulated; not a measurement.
{"formula": "C19H14Cl2O3", "space_group": "P2_1", "property": "refractive index and optical absorption", "method": {"name": "r²SCAN+rVV10 by independent particles, moved to HSE06's gap, without excitons, local fields, phonons or spin–orbit coupling", "program": "dft", "known_error": "In our tests on three crystals of molecules or rare-gas atoms the refractive index was 6 to 9% too high, partly because their relaxed cells are denser than the measured ones."}, "notes": ["Local fields, which are strong in a molecule or a molecular ion, would lower the index most along its bonds, and can halve the birefringence, though they hardly changed a carbonate's.", "The onsets rest on HSE06's gap, which is too narrow in such crystals, and leave out excitons, which lower a real edge and so take back much of that error, or reverse it. In our two tests, that gap lay 0.3 and 0.4 eV above the measured edge of absorption.", "Coordinates of k are in the reciprocal axes of the conventional cell.", "The remaining notes are on the crystal's structure and ground state.", "In a crystal of molecules, the gap in r²SCAN+rVV10 was typically 35 to 45% narrower than by G₀W₀ in our tests."], "values": {"refractive_index_at_long_wavelengths": 1.76, "electronic_permittivity": 3.1, "refractive_index_at_589_nm": 1.81, "refractive_index_at_589_nm_by_polarisation": {"at 27° from a": 1.68, "along b": 1.77, "at 29° from c": 1.95}, "birefringence_at_long_wavelengths": 0.238, "birefringence_at_589_nm": 0.27, "abbe_number": 24, "onset_of_direct_absorption_at_1_per_μm_eV": 4.44, "onset_above_band_gap_eV": 0.05, "onset_of_direct_absorption_at_10_per_μm_eV": 4.54, "direct_absorption_at_589_nm_per_μm": 0, "efficiency_of_an_ideal_solar_cell_0.5_μm_thick_by_direct_absorption_percent": 0.0}, "structure": {"cell": {"a": 8.017, "b": 5.527, "c": 17.986, "beta": 92.46}, "sites": [["C", "2a", 0.0054, -0.004, 0.1736], ["C", "2a", 0.0358, 0.9421, 0.2529], ["C", "2a", 0.1397, 0.6127, 0.8348], ["C", "2a", 0.1387, 0.1573, 0.4472], ["C", "2a", 0.1812, 0.3592, 0.4055], ["C", "2a", 0.1957, 0.1385, 0.5208], ["C", "2a", 0.2157, 0.6382, 0.7613], ["C", "2a", 0.2667, 0.3749, 0.0941], ["C", "2a", 0.2809, 0.5404, 0.4376], ["C", "2a", 0.2946, 0.3213, 0.5538], ["C", "2a", 0.2936, 0.4592, 0.1664], ["C", "2a", 0.3373, 0.5227, 0.5115], ["C", "2a", 0.3492, 0.2916, 0.633], ["C", "2a", 0.353, 0.1718, 0.0708], ["C", "2a", 0.3853, 0.5081, 0.756], ["C", "2a", 0.4047, 0.3416, 0.2152], ["C", "2a", 0.4338, 0.5, 0.6746], ["C", "2a", 0.4621, 0.052, 0.1203], ["C", "2a", 0.4891, 0.1351, 0.1929], ["H", "2a", 0.0903, 0.945, 0.1314], ["H", "2a", 0.0611, 0.0163, 0.4222], ["H", "2a", 0.1349, 0.3777, 0.3483], ["H", "2a", 0.1629, -0.0162, 0.5541], ["H", "2a", 0.1984, 0.6778, 0.8863], ["H", "2a", 0.2309, 0.8273, 0.7444], ["H", "2a", 0.2272, 0.6162, 0.1854], ["H", "2a", 0.3107, 0.6981, 0.405], ["H", "2a", 0.3701, 0.3219, 0.7753], ["H", "2a", 0.4076, 0.6731, 0.6476], ["H", "2a", 0.4148, 0.6658, 0.5355], ["H", "2a", 0.425, 0.4129, 0.271], ["H", "2a", 0.4312, 0.9684, 0.3271], ["H", "2a", 0.4734, 0.3929, 0.8988], ["O", "2a", 0.0955, 0.5299, 0.7096], ["O", "2a", 0.1517, 0.84, 0.2847], ["O", "2a", 0.3299, 0.0981, 0.6646], ["Cl", "2a", 0.121, 0.5184, 0.0361], ["Cl", "2a", 0.327, 0.0651, 0.9807]], "relaxed_in": "r²SCAN+rVV10", "starting_structure": "a measured one from the Crystallography Open Database"}, "ground_state": {"method": "r²SCAN+rVV10", "program": "dft", "energy_above_hull_meV_per_atom": 235, "magnetic_order": "none"}, "notes_on_the_results": {"notes": ["Every transition is moved up by 0.89 eV, which makes the least direct gap 4.39 eV, as in HSE06. That is also its band gap.", "The transition across r²SCAN+rVV10's least direct gap, at a point near k = (0.5, 0.43, 0), is weak: its Kane energy 2|p|²/m is 0.02 eV, as a mean over polarisations. Several states lie at each end, and the Kane energy is summed over those at one end. The first transition at that point whose mean Kane energy is 1 eV or more lies 0.48 eV higher.", "The polarisations' onsets lie close together: their spread, from where one reaches 1 per μm to where all do, is 0.06 eV.", "Up to 11 eV, the mean ε₂, smoothed by 0.1 eV, has 5 peaks, of which the lowest in energy and the most prominent are 2.8 at 4.9 eV, 4.6 at 5.9 eV, 1.1 at 7.2 eV and 1.8 at 9.5 eV."]}, "run_times": {"this_property": ["HSE06 single point with band energies (76 atoms, 8 k-points, bands at 6 k-points): 70 s on 32 vCPUs (Intel Xeon).", "r²SCAN+rVV10 single point with independent-particle optics (76 atoms, 24 k-points, 12-point k-mesh for the optics, 311 bands, k·p interpolation between the k-points): 90 s on 16 vCPUs (Intel Xeon).", "r²SCAN+rVV10 single point with independent-particle optics (76 atoms, 24 k-points, 1 k-point for the optics, 117 empty bands): 70 s on 16 vCPUs (Intel Xeon).", "Together these used 80 vCPU-minutes."]}}